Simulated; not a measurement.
{"property": "core-level binding energies and their shifts (XPS)", "surface": "Ru(0001), with a quarter layer of O in hcp hollows (2×2)", "species": "Hacac (acetylacetone (enol)), adsorbed whole. 1 of its O is bonded to 1 Ru of the surface. It donates 1 hydrogen bond.", "structure_from": "r²SCAN+rVV10 in our DFT code relaxed it, after a search with a learned potential. It's the lowest structure found in which the adsorbate stays whole, and its reactions, which may lead lower, weren't searched for. In that functional it lies at -1.30 eV from the clean slab and the free adsorbate.", "series": ["Core levels after adsorption of the β-diketones on Ru(0001), with a quarter layer of O in hcp hollows (2×2), changing the end groups", "Core levels after adsorption of Hacac on metals with adsorbed O, changing the metal, with its usual cover of O", "Core levels after adsorption of Hacac on the metals, nitrides and oxides that meet in selective deposition, changing the surface", "Core levels after adsorption of Hacac on Ru(0001), changing how the surface is ended"], "slab": "The slab was cut from the bulk crystal, with 4 atomic layers. The lowest 2 are held at the bulk's places. Here its cell has 64 Ru, 6 O, 5 C and 8 H in all, on 1.01 nm², which makes 0.99 of the added species per nm².", "definition": "A binding energy is the energy that takes one electron out of that atom's core shell, with the other electrons relaxed and the nuclei held, as in the main line of an X-ray photoelectron spectrum (XPS). It counts from the Fermi level. For a shift from a gas, the clean face's work function is added. A shift is this line less the other, so that a positive one is a higher binding energy. Its initial-state part is the change in the depth of the shell's Kohn–Sham level without a hole, and its final-state part is the rest, which is negative where the hole is better screened. Satellites, multiplets and vibrations are left out.", "method": "Plane-wave PAW DFT in VASP 6.6.1, in r²SCAN, RPBE and PBEsol, all on that one structure, with a cutoff of 450 eV, real-space projectors, Gaussian smearing of 0.15 eV, a shifted 3×3 mesh, and the Coulomb kernel cut off across the vacuum. The PAW files are Ru, O, C and H. Each energy is the difference of two self-consistent total energies, with and without the hole (ΔSCF). The hole is spherical and has no spin, and the rest of the core is frozen. The runs have no spin. The electron goes to the Fermi level. Our own classical correction, for a charge and its mirror image with the calculated dipole, takes out the repulsion of the hole's periodic images. Charges are Bader's, from critic2, and count the hole's own. They're only a rough guide to a shift, since a hole makes its atom's basin swell, and the border between two atoms of one element moves easily. So a species' gain of Bader electrons overstates what the hole draws from the slab, most of all where its atom is bonded to the surface. A bond here is a distance within about 0.4 Å of the sum of two covalent radii.", "scale": "The calculation gives only differences, so each functional is made to match one measured line of each element, which no shift depends on: O 1s at 539.9 eV in H2O gas (as given by Ozaki et al., 2016); C 1s at 290.84 eV in CH4 gas (as given by Wang and Chong, 2025); Ru 3d5/2 at 280 eV from the Fermi level in ruthenium (as given by the X-Ray Data Booklet).", "known_errors": "Our lab check was on faces of metals, clean and with atoms or small molecules. r²SCAN missed 19 measured shifts of the substrate's own top atoms by 0.07 eV on average, or 20% of their mean size (RPBE by 0.06 eV and PBEsol by 0.06 eV), and by 0.1 at most, and had the right sign in 15 of the 15 of 0.2 eV or more. It missed 34 binding energies by 0.20 eV on average, or 0.05% (RPBE by 0.26 eV and PBEsol by 0.27 eV), and by 0.7 at most. In a change of those from one species or surface to another it missed by 0.29 eV, or 23% of the changes' mean size. That met our own marks. It had no case like this one, with such a species on this sort of substrate, so these values' errors may be larger. On the molecules by which we chose the PAW files, r²SCAN's shifts differed on average from those of all-electron PySCF, whose whole core relaxes, by 0.03 eV for O (2%; 8 molecules; 0.05 eV in the final-state part alone), 0.05 eV for C (1%; 10 molecules; 0.03 eV in the final-state part alone) and 0.34 eV for Ru (5%; 3 molecules; 0.07 eV in the final-state part alone). In tests on Al, Cu or Ru, a line moved by 0.02 eV on average and 0.07 at most with the holes twice as far apart, at the same coverage (6 holes, in PBEsol); by 0.01 eV on average and 0.02 at most with a finer k-mesh (6 holes, in PBEsol); by 0.04 eV on average and 0.14 at most with a cutoff of 600 eV and exact projectors (6 holes, in r²SCAN). At the top of a tall species the holes' distance moved one by 0.11 eV. No thicker slab of a metal was tested. No shift of a surface species from a free molecule was checked against measurements, and such a one also has the error of the face's vacuum level. The lines are for this coverage, and include the field of the species in the other cells. In three PBEsol tests outside metals, a quarter of the coverage moved a line by 0.14 to 0.37 eV, or 14 to 27% of the species' change to the vacuum level. A line also depends on its structure: bonds 0.02 Å shorter moved one molecule's Hf 4f by 0.22 eV.", "substrate": {"about": "Its own lines are of a hole in a supercell of 96 atoms of the bulk crystal, at the slab's calculated lattice. The scales' crystals have lattices of their own, so even a pure metal's line can differ a little from the one that sets its scale.", "binding_energy_eV": {"Ru 3d5/2": {"r²SCAN": 279.99, "RPBE": 280.0, "PBEsol": 279.99}}, "clean_face's_work_function_eV": {"r²SCAN": 5.21, "RPBE": 5.02, "PBEsol": 5.3}, "work_function_with_the_species_in_r²SCAN_eV": 3.67}, "lines": [{"line": "O 1s", "atom": "O1", "which_is": "O in Hacac, bonded to C, and to Ru of the surface", "atoms_like_it_with_itself": 1, "bond_lengths_ang": {"C": [1.27], "surface Ru": [2.17]}, "hydrogen_bonds": ["accepted from O, 1.89 Å from the H"], "height_over_the_clean_face's_outermost_heavy_atom_ang": 1.0, "binding_energy_eV": {"r²SCAN": 531.51, "RPBE": 531.42, "PBEsol": 531.58}, "shifts": [{"from": "free Hacac's O bonded to C", "eV": {"r²SCAN": -0.49, "RPBE": -0.69, "PBEsol": -0.44}, "initial-state_part_in_r²SCAN_eV": 2.18, "final-state_part_in_r²SCAN_eV": -2.67}], "in_r²SCAN": {"bader_charge_without_and_with_the_hole_e": [-1.19, -0.75], "species'_gain_of_bader_electrons_with_the_hole": 0.68, "correction_for_the_hole's_images_already_included_eV": -0.01}}, {"line": "C 1s", "atom": "C2", "which_is": "C in Hacac, bonded to O and 2 C", "atoms_like_it_with_itself": 2, "bond_lengths_ang": {"O": [1.27], "C": [1.42, 1.49]}, "height_over_the_clean_face's_outermost_heavy_atom_ang": 2.0, "binding_energy_eV": {"r²SCAN": 285.87, "RPBE": 285.7, "PBEsol": 285.86}, "shifts": [{"from": "free Hacac's C bonded to O and 2 C (the mean of 2 such atoms, at 292.87 eV in r²SCAN)", "eV": {"r²SCAN": -1.79, "RPBE": -1.91, "PBEsol": -1.69}, "initial-state_part_in_r²SCAN_eV": 1.55, "final-state_part_in_r²SCAN_eV": -3.34}], "in_r²SCAN": {"bader_charge_without_and_with_the_hole_e": [0.77, -0.4], "species'_gain_of_bader_electrons_with_the_hole": 0.98, "range_of_the_like_atoms'_initial-state_shifts_from_this_one_eV": [0.0, 0.06], "correction_for_the_hole's_images_already_included_eV": 0.0}}, {"line": "O 1s", "atom": "O3", "which_is": "O in Hacac, bonded to H and C", "atoms_like_it_with_itself": 1, "bond_lengths_ang": {"H": [0.98], "C": [1.31]}, "hydrogen_bonds": ["donated to O, 2.07 Å from the H", "donated to O, 1.89 Å from the H"], "height_over_the_clean_face's_outermost_heavy_atom_ang": 2.4, "binding_energy_eV": {"r²SCAN": 533.16, "RPBE": 533.09, "PBEsol": 533.08}, "shifts": [{"from": "free Hacac's O bonded to H and C", "eV": {"r²SCAN": -0.31, "RPBE": -0.46, "PBEsol": -0.34}, "initial-state_part_in_r²SCAN_eV": 1.81, "final-state_part_in_r²SCAN_eV": -2.12}], "in_r²SCAN": {"bader_charge_without_and_with_the_hole_e": [-1.21, -0.82], "species'_gain_of_bader_electrons_with_the_hole": 0.69, "correction_for_the_hole's_images_already_included_eV": -0.03}}, {"line": "C 1s", "atom": "C4", "which_is": "C in Hacac, bonded to 3 H and C", "atoms_like_it_with_itself": 1, "bond_lengths_ang": {"H": [1.09, 1.09, 1.1], "C": [1.49]}, "height_over_the_clean_face's_outermost_heavy_atom_ang": 2.1, "binding_energy_eV": {"r²SCAN": 284.67, "RPBE": 284.64, "PBEsol": 284.57}, "shifts": [{"from": "free Hacac's C bonded to 3 H and C (the one at 290.88 eV in r²SCAN, 1.50 Å from its heavy neighbour)", "eV": {"r²SCAN": -1.0, "RPBE": -1.13, "PBEsol": -1.01}, "initial-state_part_in_r²SCAN_eV": 1.15, "final-state_part_in_r²SCAN_eV": -2.15}], "in_r²SCAN": {"bader_charge_without_and_with_the_hole_e": [0.0, -1.16], "species'_gain_of_bader_electrons_with_the_hole": 0.52, "correction_for_the_hole's_images_already_included_eV": -0.05}}, {"line": "C 1s", "atom": "C5", "which_is": "C in Hacac, bonded to 3 H and C", "atoms_like_it_with_itself": 1, "bond_lengths_ang": {"H": [1.09, 1.09, 1.09], "C": [1.49]}, "height_over_the_clean_face's_outermost_heavy_atom_ang": 4.5, "doubt": "With a hole in every cell the work function is under 2 eV, so the species probably draws too many electrons. In one such test, putting the holes twice as far apart cut those by 30%, and the line by 0.11 eV. The hole draws much of an electron from the slab, although it lies over 4 Å above the surface. That state may be weak in a spectrum, whose main line would then lie higher.", "binding_energy_eV": {"r²SCAN": 285.94, "RPBE": 285.96, "PBEsol": 285.88}, "shifts": [{"from": "free Hacac's C bonded to 3 H and C (the one at 291.21 eV in r²SCAN, 1.49 Å from its heavy neighbour)", "eV": {"r²SCAN": -0.06, "RPBE": -0.14, "PBEsol": -0.01}, "initial-state_part_in_r²SCAN_eV": 1.37, "final-state_part_in_r²SCAN_eV": -1.43}], "in_r²SCAN": {"bader_charge_without_and_with_the_hole_e": [-0.03, -1.11], "species'_gain_of_bader_electrons_with_the_hole": 0.72, "correction_for_the_hole's_images_already_included_eV": -0.27}}, {"line": "C 1s", "atom": "C6", "which_is": "C in Hacac, bonded to H and 2 C", "atoms_like_it_with_itself": 1, "bond_lengths_ang": {"H": [1.08], "C": [1.37, 1.42]}, "height_over_the_clean_face's_outermost_heavy_atom_ang": 3.2, "binding_energy_eV": {"r²SCAN": 284.35, "RPBE": 284.27, "PBEsol": 284.33}, "shifts": [{"from": "free Hacac's C bonded to H and 2 C", "eV": {"r²SCAN": -0.58, "RPBE": -0.76, "PBEsol": -0.61}, "initial-state_part_in_r²SCAN_eV": 1.52, "final-state_part_in_r²SCAN_eV": -2.1}], "in_r²SCAN": {"bader_charge_without_and_with_the_hole_e": [0.14, -1.29], "species'_gain_of_bader_electrons_with_the_hole": 0.75, "correction_for_the_hole's_images_already_included_eV": -0.06}}, {"line": "Ru 3d5/2", "atom": "Ru7", "which_is": "surface Ru bonded to 9 Ru, and to O of the species", "atoms_like_it_with_itself": 1, "bond_lengths_ang": {"Ru": "2.59 to 2.72", "species O": [2.17]}, "height_over_the_clean_face's_outermost_heavy_atom_ang": -1.2, "binding_energy_eV": {"r²SCAN": 279.71, "RPBE": 279.73, "PBEsol": 279.77}, "shifts": [{"from": "the substrate's own line", "eV": {"r²SCAN": -0.28, "RPBE": -0.26, "PBEsol": -0.22}, "initial-state_part_in_r²SCAN_eV": -0.23, "final-state_part_in_r²SCAN_eV": -0.05}], "in_r²SCAN": {"bader_charge_without_and_with_the_hole_e": [0.17, -0.12], "correction_for_the_hole's_images_already_included_eV": 0.0}}], "agreement_of_the_functionals": {"shifts_whose_sign_they_agree_on": 6, "shifts_whose_sign_they_disagree_on": 0, "other_shifts_within_0.1_eV_of_zero_in_one_or_more": 1, "their_mean_span": "0.16 eV, or 25% of the shifts' mean size"}, "clean_face's_top_atoms'_binding_energies_in_r²SCAN_eV": ["O bonded to 3 Ru, 0.0 Å deep: 530.12", "Ru bonded to O and 9 Ru, 1.1 Å deep: 280.10", "Ru bonded to 9 Ru, 1.2 Å deep: 279.49", "Ru bonded to 12 Ru, 3.2 Å deep: 280.20"], "structure": {"about": "In Å, with z along the outward normal. The atoms with lines are numbered, and the rest of the species and the slab's nearest atoms follow.", "cell_ang": [[10.788, 0.0, 0.0], [-5.394, 9.343, 0.0], [0.0, 0.0, 23.0]], "atoms": ["O1 0.00 0.00 0.00", "C2 0.53 0.45 1.06", "O3 -2.31 -0.17 1.38", "C4 1.98 0.77 1.11", "C5 -2.39 0.69 3.54", "C6 -0.25 0.65 2.23", "Ru7 0.33 -0.01 -2.15", "C -1.59 0.38 2.33", "H 2.30 1.03 2.12", "H 2.20 1.62 0.45", "H 2.56 -0.08 0.74", "H 0.24 1.07 3.09", "H -2.86 -0.22 3.92", "H -1.78 1.14 4.32", "H -3.20 1.38 3.28", "H -1.75 -0.38 0.60", "O -2.34 -1.56 -1.00", "O 3.04 -1.58 -0.99", "Ru 1.70 0.77 -4.21", "Ru 0.34 -1.59 -4.21", "Ru -1.03 0.78 -4.21", "Ru 1.77 2.29 -2.13", "Ru -0.93 -2.41 -2.13", "Ru -2.38 0.08 -2.15", "Ru -1.10 2.29 -2.13", "Ru 1.61 -2.40 -2.13", "Ru 3.04 0.07 -2.14", "O 0.34 3.09 -0.98", "Ru 4.30 2.28 -2.13"]}, "run_times": ["the ground state of a slab in VASP, in PBEsol and then RPBE and then r²SCAN (83 atoms): 1,758 s on 16 vCPUs (AMD EPYC).", "a core hole of a slab in VASP, in PBEsol and then RPBE and then r²SCAN, 7 runs (83 atoms): 1,770 to 3,129 s each on 16 vCPUs (AMD EPYC)."]}